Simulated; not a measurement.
{"formula": "DyRh3B", "space_group": "Pm-3m", "property": "electric field gradients and quadrupole couplings", "method": {"name": "r²SCAN", "program": "our DFT code", "known_error": "In our tests on 74 crystals, none a known magnet or with a U, 83 quadrupole couplings lay typically 10% from the measured ones, but small ones can be far off, and in four salts with nearly degenerate d orbitals Fe's Mössbauer splittings were mostly 1.6 to 3 times too large."}, "notes": ["The gradients are for atoms at rest. Vzz is the tensor's principal value of largest size.", "The gradients are those of the magnetic state, whose order, uneven filling of the orbitals or slight distortion can give a site a gradient or an asymmetry that the structure's symmetry forbids. Where it makes a site's atoms differ, the largest is given.", "In our tests on five metals of lanthanides with 4f in the core, each relaxed in both codes, our DFT code's and VASP's gradients at atoms other than the lanthanide and Pt differed by up to a quarter, and small ones and their asymmetries by more.", "The remaining notes are on the crystal's structure and ground state.", "Dy is calculated as trivalent, with its 4f electrons held in the core, so their moment and levels are left out. Its PAW file is pslibrary's, regenerated with an added f projector that was set by agreement with VASP."], "caution": "The crystal's structure or ground state is in some doubt; see the notes after the results.", "structure": {"cell": {"a": 4.167}, "sites": [["Dy", "1a", 0, 0, 0], ["Rh", "3c", 0, 0.5, 0.5], ["B", "1b", 0.5, 0.5, 0.5]], "relaxed_in": "r²SCAN", "starting_structure": "a measured one from the Crystallography Open Database"}, "values": {"sites": {"Dy": {"Vzz_1e21_V_per_m2": 0.0}, "Rh": {"Vzz_1e21_V_per_m2": -3.89, "asymmetry": 0.0, "Vzz_axis": "along ⟨100⟩ (towards a neighbouring B)"}, "B": {"Vzz_1e21_V_per_m2": 0.0}}}, "ground_state": {"method": "r²SCAN", "program": "our DFT code", "energy_above_hull_meV_per_atom": 0, "magnetic_order_without_4f_moments": "ferromagnetic", "kind_of_order_is_decided_in_this_method": false}, "notes_on_the_results": {"notes": ["Among the atoms of Rh, Vzz lies along 3 different directions.", "By Löwdin's projections, Rh's d orbitals hold 8.29 electrons, and dxy + dx²−y² − (dxz + dyz)/2 − dz² is +0.37, with z along the axis of Vzz. These counts move charge from anions to cations, so they compare only between sites with like neighbours, and to about 0.03 electron. A positive imbalance makes Vzz more positive, but uneven p orbitals, which aren't counted, often outweigh it.", "The remaining notes are on the crystal's structure and ground state.", "The magnetic order is undecided, since the lowest states are too close to rank with confidence. DFT often gives a metal weak moments, outside its 4f shells, that the real one lacks, so this one's may not be real."]}, "run_times": {"this_property": ["Our DFT code, r²SCAN single point with electric field gradients, 2 runs (5 atoms, spin-polarised): 29 s (2,916 k-points) and 53 s (5,488 k-points) on 4 vCPUs (AMD EPYC).", "Our DFT code, r²SCAN single point (5 atoms, 1,372 k-points, spin-polarised): 24 s on 4 vCPUs (AMD EPYC).", "Together these used 7.1 vCPU-minutes."]}}